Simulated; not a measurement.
{"formula": "La2WO6", "space_group": "P2_12_12_1", "property": "surface energy and band edges", "of": {"face": "(0 0 1)", "termination": "O, with O at 0.47 Å and 2 O at 0.63 Å beneath it as cut"}, "method": {"name": "r²SCAN on a slab, with HSE06 for the band edges that are marked so", "program": "dft", "known_error": "In our tests on ten faces, ionisation energies were on average 0.4 eV off in HSE06 and 0.8 in r²SCAN, and up to 1.1 and 1.7 too low (MgO), and seven faces' affinities 0.3 and 0.4 eV off on average, and up to 0.9 and 1.2; the surface energy is untested."}, "notes": ["The band edges are the crystal's own, and leave out the face's states in the gap.", "The slab is bare and stoichiometric. A learned potential (PET-OMat) chose its cut and starting positions, from which r²SCAN relaxed it, with its middle held. A reconstruction may have been missed.", "The values leave out spin–orbit coupling.", "The remaining notes are on the crystal's structure and ground state.", "In a wide-gap oxide of Ti, V, Nb, Ta, Mo or W, the gap in r²SCAN is typically 0 to 15% below the measured edge of absorption, by our tests."], "caution": "The crystal's structure or ground state is in some doubt; see the notes after the results.", "structure": {"cell": {"a": 7.517, "b": 10.39, "c": 12.809}, "sites": [["La", "4a", 0.02, 0.2229, 0.4131], ["La", "4a", 0.0676, 0.0844, 0.9154], ["La", "4a", 0.2367, 0.0476, 0.1739], ["La", "4a", 0.2387, 0.5544, 0.3657], ["W", "4a", 0.0353, 0.3778, 0.1308], ["W", "4a", 0.051, 0.7287, 0.819], ["O", "4a", 0.0011, 0.2928, 0.8162], ["O", "4a", 0.0227, 0.5576, 0.7701], ["O", "4a", 0.0256, 0.2033, 0.081], ["O", "4a", 0.0286, 0.9433, 0.0704], ["O", "4a", 0.0496, 0.5451, 0.2069], ["O", "4a", 0.0986, 0.9474, 0.4814], ["O", "4a", 0.1514, 0.2485, 0.6107], ["O", "4a", 0.1746, 0.6571, 0.9351], ["O", "4a", 0.1747, 0.3042, 0.2485], ["O", "4a", 0.1768, 0.8821, 0.8505], ["O", "4a", 0.1788, 0.8518, 0.2943], ["O", "4a", 0.2509, 0.5897, 0.5556]], "relaxed_in": "r²SCAN", "starting_structure": "a calculated one from the Materials Project", "slab": {"atoms": 144, "thickness_A": 25.6, "surface_cell": {"a": 7.52, "b": 10.39, "gamma": 90.0}}}, "values": {"surface_energy_J_per_m2": 0.73, "ionisation_energy_eV": 5.86, "electron_affinity_eV": 2.14, "ionisation_energy_hse06_eV": 6.55, "electron_affinity_hse06_eV": 1.78, "gap_at_face_eV": 3.54, "filled_surface_states_above_valence_top_eV": 0.18, "tensile_surface_stress_averaged_over_directions_N_per_m": 0.4, "outer_atoms_move_out_from_slab_middle_A": {"O": -0.15}}, "ground_state": {"method": "r²SCAN", "program": "dft", "energy_above_hull_meV_per_atom": 7, "magnetic_order": "none"}, "notes_on_the_results": {"notes": ["The cut breaks 15.4 La–O (2.46 to 2.76 Å) bonds per nm², besides 2.6 La–O (3.34 Å) contacts, for the two new faces together.", "The remaining notes are on the crystal's structure and ground state.", "The crystal lies 7 meV per atom above another structure of this formula, one from the Materials Project in space group P2_12_12_1 too but with its atoms arranged differently."]}, "run_times": {"this_property": ["The learned potential PET-OMat, first guess at the structure, which DFT may not use (72 atoms): 13 s on 4 vCPUs (AMD EPYC).", "The learned potential PET-OMat, screening and relaxations of candidate slabs, 5 runs: from 10 s (at most 128 atoms) to 15 min (at most 200 atoms, 6 faces) on 16 vCPUs, summing to 30 min.", "r²SCAN relaxation in a fixed cell (72 atoms, 6 k-points, cell with vacuum, 7 steps): 5.3 min on 4 vCPUs (Intel Xeon Platinum 8259CL).", "r²SCAN relaxation in a fixed cell, 5 runs (cell with vacuum): from 1.8 min (72 atoms, 6 k-points, 7 steps) to 3.9 min (144 atoms, 4 k-points, 10 steps) on 16 vCPUs, summing to 15 min.", "r²SCAN single point, 14 runs: from 13 s (72 atoms, 12 k-points) to 5.9 min (144 atoms, 6 k-points, cell with vacuum) on 16 vCPUs, summing to 29 min.", "r²SCAN single point, 2 runs (144 atoms, 40 k-points, cell with vacuum): 5.9 to 13 min each on 32 vCPUs.", "r²SCAN single point with band energies, 5 runs: from 18 s (72 atoms, 8 k-points, bands at 1 k-point) to 10 min (216 atoms, 4 k-points, bands at 12 k-points, cell with vacuum) on 16 vCPUs (Intel Xeon), summing to 23 min.", "HSE06 single point with band energies (72 atoms, 4 k-points, bands at 5 k-points): 2.7 min on 32 vCPUs (Intel Xeon).", "HSE06 single point, 2 runs (cell with vacuum): 70 s (72 atoms, 4 k-points) and 4.5 min (144 atoms, 2 k-points) on 16 vCPUs.", "Together these used 39 vCPU-hours.", "These runs were for 5 cuts of its faces together."]}}